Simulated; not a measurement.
{"formula": "Ba2HfAs3", "space_group": "Cmcm", "property": "orbital make-up of the electronic states", "method": {"name": "r²SCAN+rVV10, with Löwdin's projections of the states", "program": "our DFT code", "known_error": "In our tests on 61 crystals, our DFT code and VASP agreed within 0.05 eV on a centre and 1 point on a share nine times in ten, but another choice of orbitals often changes a share by 10 to 60% of itself, and typically moves a centre by 0.1 eV, or by 0.3 for an early metal's d and 0.7 for a metal's p."}, "notes": ["Our DFT code projects the states on free atoms' orbitals, made orthogonal by Löwdin's method, and our own script averages over energy, so counts and shares are approximate.", "A shell's centre is the mean energy of the middle 80% of its filled states, over all its element's atoms, and its marks are the means around their 10% and 90% points. Its count includes its share of the bonds, so a formally empty shell has one too.", "Energies are from the Fermi level, and states are counted down to −17 eV. A shell may have gaps between its marks, so its centre is a mean and needn't be a level. Weight in a distant band can pull a mark far out, and the centre too.", "Densities of states are of both spins, and are converged to about 5%, except beside narrow peaks and in dips. Those at the Fermi level are averaged over about 0.1 eV, so beside a steep edge they take in its tail.", "The rest of the states lies in shells that aren't named, such as most elements' outer s, or in no orbital, as between the atoms. Most metals' empty p shells aren't projected on, so their neighbours' counts and shares take in part of that weight.", "The empty d shell of Ba is projected on for the shares, and not for the counts.", "The d shell of Ba is wide enough to take in part of the neighbours' states, so its weight at the Fermi level can be too high.", "These states are calculated without spin–orbit coupling, which would split Ba 5p and Hf 5d."], "values": {"filled_shells": {"Ba 5p": {"electrons_per_atom": 6.0, "centre_eV": -13.92, "lower_mark_eV": -14.3, "upper_mark_eV": -13.3}, "Hf 5d": {"electrons_per_atom": 3.0, "centre_eV": null, "lower_mark_eV": null, "upper_mark_eV": -1.2}, "As 4s": {"electrons_per_atom": 1.7, "centre_eV": -10.38, "lower_mark_eV": -12.0, "upper_mark_eV": -8.4}, "As 4p": {"electrons_per_atom": 4.2, "centre_eV": -2.4, "lower_mark_eV": -4.3, "upper_mark_eV": -1.2}}, "states_at_the_fermi_level_per_eV_per_atom": 0.17, "mean_states_per_eV_per_atom_in_ranges_from_the_fermi_level": {"−1.5 to 0 eV": 0.34, "−0.3 to 0 eV": 0.12, "0 to 0.3 eV": 0.23, "0 to 1.5 eV": 0.33}, "shares_at_the_fermi_level_percent": {"Hf 5d": 40, "As 4p": 36, "Ba 5d": 19, "As 4s": 2, "the rest": 4}, "states_at_the_fermi_level_per_eV_per_atom_of_its_element": {"Ba 5d": 0.092, "Hf 5d": 0.4, "As 4s": 0.006, "As 4p": 0.12}}, "structure": {"cell": {"a": 12.665, "b": 9.236, "c": 6.146}, "sites": [["Ba", "8g", 0.1494, 0.1674, 0.25], ["Hf", "4c", 0, 0.5976, 0.25], ["As", "4c", 0, 0.8696, 0.25], ["As", "8e", 0.3442, 0, 0]], "relaxed_in": "r²SCAN+rVV10", "starting_structure": "a calculated one from the Alexandria database"}, "ground_state": {"method": "r²SCAN+rVV10", "program": "our DFT code", "energy_above_hull_meV_per_atom": 8, "magnetic_order": "none"}, "notes_on_the_results": {"notes": ["Part of Hf 5d lies far down, among the s bands, which pull its lower mark down to −8.8 eV, and can pull its centre too, which comes out at −2.92 eV, so neither is given as a value.", "Within 1.5 eV of the Fermi level the density of states, per eV and atom and averaged over about 0.1 eV, is highest (0.77) at −1.25 eV. Within 1.5 eV of the Fermi level it is lowest (0.10) at −0.35 eV."]}, "run_times": {"this_property": ["Our DFT code, r²SCAN+rVV10 single point with density of states, 2 runs (12 atoms, 150 k-points, 891-point k-mesh for the density of states): 37 to 43 s each on 16 vCPUs (AMD EPYC).", "Of these, the runs added for the analysis of the shells (methods run: r²SCAN+rVV10) used 11 vCPU-minutes.", "Of these, the runs added for the analysis of the Fermi level (methods run: r²SCAN+rVV10) used 9.9 vCPU-minutes.", "A calculation may also rest on runs that weren't added for it."]}}